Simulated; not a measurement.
{"formula": "ScZr2Sn2", "space_group": "P4/mbm", "property": "magnetic ground state among collinear orders", "method": {"name": "r²SCAN", "program": "dft", "known_error": "On metals with no moment on V to Ni or in an f shell in our tests, it told rightly whether a magnet has a net moment or is an antiferromagnet in 4 of 7, gave moments to 7 of 18 that have no magnetic order, and made weak magnets' moments several times too large. Its competing phases and elements may have used any of our builds. Put on one zero, their energies agreed within 0.13 meV per atom in nine of ten, but about one magnetic run in fifty ended in another state."}, "notes": ["The moments are spins alone, and a site's is that within a sphere whose radius is about 0.4 of its atom's shortest bond.", "The values with spin–orbit coupling rest on a further run, with no atom moved and the spins started along c. All the others leave it out."], "caution": "Some of these results are doubtful; see the notes after them.", "values": {"magnetic_order": "antiferromagnetic", "kind_of_order_is_decided_in_this_method": false, "net_moment_μB_per_formula_unit": 0.0, "site_moments_μB": {"Zr": [0.22, -0.22]}, "with_spin_orbit": {"sizes_of_spin_moments_μB": {"Zr": 0.22}}, "without_it_on_the_same_k_points": {"sizes_of_spin_moments_μB": {"Zr": 0.22}}, "list_of_orders": [{"order": "the ground state's order (spins opposed in all of the Zr–Zr pairs at 4.05 Å)", "energy_meV_per_magnetic_atom": -1.8}, {"order": "parallel spins (0.2 μB on Sc)", "energy_meV_per_magnetic_atom": 0}, {"order": "no moments", "energy_meV_per_magnetic_atom": 8.4}]}, "structure": {"cell": {"a": 7.647, "c": 3.955}, "sites": [["Sc", "2a", 0, 0, 0], ["Zr", "4h", 0.1625, 0.6625, 0.5], ["Sn", "4g", 0.3615, 0.8615, 0]], "relaxed_in": "r²SCAN", "starting_structure": "a calculated one from the Alexandria database"}, "ground_state": {"method": "r²SCAN", "program": "dft", "energy_above_hull_meV_per_atom": 92}, "notes_on_the_results": {"notes": ["By their coarse meshes of k-points, the list's energies can be several meV off.", "The magnetic order is undecided, since the lowest states are too close to rank with confidence. One of them has a net moment of 0.9 μB per formula unit, and the values are for another. Spins are parallel out to 3.96 Å, and opposed in all of the Zr–Zr pairs at 4.05 Å and in none at 5.29 Å. The spins form (100) layers 1.3 to 2.5 Å apart, two up and two down. DFT often gives a metal weak moments that the real one lacks, so this one's may not be real.", "This is the lowest state found from 19 collinear starts. The list's distances and energies, per Zr, are from rougher runs with fewer k-points, on the structure relaxed from parallel spins. With the two compared states relaxed and with the full k-points, this state lies 1.5 meV per Zr below parallel spins."]}}